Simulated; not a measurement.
{"formula": "Ta3B4", "space_group": "Immm", "property": "relaxed structure and formation energy", "method": {"name": "r²SCAN", "program": "dft", "known_error": "On alloys and other crystals with few anions or none in our tests, it missed measured formation enthalpies by 0.05 eV per atom and volumes by 1.5% on average. Its competing phases and elements may have used one too. Put on one zero, their energies agreed within 0.13 meV per atom in nine of ten, but about one magnetic run in fifty ended in another state."}, "notes": ["A learned potential took the relaxation's first steps, and DFT finished it. No distortion of lower symmetry was looked for, except any that an order of spins or orbitals brings, so the crystal may be unstable against one.", "The values with spin–orbit coupling rest on a further run, with no atom moved. All the others leave it out.", "The hull is built from a list of measured and predicted phases of these elements, in the same method. Most of those were relaxed by a learned potential and then loosely by DFT, which in a few left the potential's cell as it was.", "In our tests the cohesive energies of 22 transition metals missed by 0.4 eV per atom on average, and a compound carries its elements' errors in proportion.", "The states at the Fermi level are averaged over about 0.1 eV.", "A label such as Ta1 counts that element's sites, in the structure's order.", "The formation energy is relative to bcc Ta and α-rhombohedral B.", "Our list of phases has no other structure of this formula, so none was compared."], "values": {"formation_energy_eV_per_atom": -0.827, "energy_above_hull_meV_per_atom": 0, "cohesive_energy_eV_per_atom": 7.77, "band_gap_eV": 0.0, "states_at_fermi_level_per_eV_per_atom": 0.24, "unenhanced_sommerfeld_coefficient_mJ_per_K2_per_mol_of_atoms": 0.58, "density_g_per_cm3": 13.49, "volume_Å3_per_atom": 10.3, "magnetic_order": "none", "formation_energy_with_spin_orbit_eV_per_atom": -0.826, "band_gap_with_spin_orbit_eV": 0.0, "states_at_fermi_level_with_spin_orbit_per_eV_per_atom": 0.24, "dimensions_of_bonding": 3, "is_polar": false, "nearest_neighbours_Å": {"B–B": 1.8, "Ta–B": 2.36}, "neighbours": {"Ta1": "12 B (8 at 2.44 and 4 at 2.49 Å) and 8 Ta (4 at 3.03, 2 at 3.13 and 2 at 3.29 Å)", "Ta2": "7 B (2 at 2.36, 4 at 2.38 and 1 at 2.54 Å) and 10 Ta at 2.91 to 3.29 Å", "B1": "3 B (1 at 1.80 and 2 at 1.84 Å) and 6 Ta (2 at 2.36 and 4 at 2.44 Å)", "B2": "2 B at 1.84 Å (117° apart) and 7 Ta (4 at 2.38, 2 at 2.49 and 1 at 2.54 Å)"}, "lowest_mixture_of_other_formulas": [{"formula": "Ta5B6", "space_group": "Cmmm", "share_of_atoms": 0.838, "formation_energy_eV_per_atom": -0.849, "structure_is_from": "the Materials Project"}, {"formula": "Ta5B12", "space_group": "R-3m", "share_of_atoms": 0.162, "formation_energy_eV_per_atom": -0.711, "structure_is_from": "our own calculations"}], "energy_above_that_mixture_meV_per_atom": 0}, "measured": ["Measured at an unlisted temperature: a = 3.130 Å, b = 3.290 Å and c = 14.000 Å (Acta Chemica Scandinavica, 1949; COD 1511517). The relaxed volume is 0.1% larger. Only the cell is compared, since that entry's coordinates are uncertain.", "The measured hardness is 32.9 GPa, a Vickers hardness, under 0.49 N (quoted by Akopov, thesis, 2018).", "Measured: density 13.6 g/cm³ (δ, orthorhombic, theoretical density).", "Measured: density 13.6 g/cm³ (given as specific gravity).", "Measured: volume 10.30 Å³/atom (diffraction)."], "structure": {"cell": {"a": 3.134, "b": 3.285, "c": 14.01}, "sites": [["Ta", "2a", 0, 0, 0], ["Ta", "4j", 0.5, 0, 0.1852], ["B", "4i", 0, 0, 0.4358], ["B", "4j", 0.5, 0, 0.3666]], "relaxed_in": "r²SCAN", "before_relaxation": {"source": "a calculated one from the Materials Project", "space_group": "Immm", "cell": {"a": 3.135, "b": 3.293, "c": 14.024}, "sites": [["Ta", "2a", 0, 0, 0], ["Ta", "4j", 0.5, 0, 0.1849], ["B", "4i", 0, 0, 0.4356], ["B", "4j", 0.5, 0, 0.3663]]}}, "notes_on_the_results": {"notes": ["The relaxed crystal is itself among the listed phases, one from the Materials Project, and the Materials Project or the COD lists a sample in its space group.", "No lower state came from starting with parallel spins."]}, "run_times": {"relaxation_and_ground_state": ["The learned potential PET-MAD, first guess at the structure, which DFT may not use (7 atoms): 11 s on 4 vCPUs (Intel Xeon).", "r²SCAN single point, 5 runs (7 atoms): from 4 s (480 k-points, light settings) to 13 s (480 k-points, spin-polarised, light settings) on 4 vCPUs, summing to 38 s.", "r²SCAN relaxation (7 atoms, 512 k-points, 7 steps): 16 s on 4 vCPUs (Intel Xeon).", "r²SCAN relaxation (7 atoms, 1,296 k-points, 4 steps): 9 s on 16 vCPUs (AMD EPYC).", "r²SCAN single point with band energies (7 atoms, 640 k-points, bands at 512 k-points): 7 s on 16 vCPUs (AMD EPYC).", "r²SCAN single point with density of states (7 atoms, 243 k-points, 1,944-point k-mesh for the density of states): 9 s on 4 vCPUs (Intel Xeon).", "r²SCAN+SOC single point with density of states (7 atoms, 243 k-points, 1,944-point k-mesh for the density of states): 13 s on 16 vCPUs (AMD EPYC).", "Together these used 13 vCPU-minutes."]}}